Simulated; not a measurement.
{"fragment": "cyclo[C(CH2CH3)(SiCl3)CHCHCHCH]", "formula": "SiC7H9Cl3", "face": "NiSi(111)", "about": "Part of a network of reactions for the thermal atomic layer deposition of NiSi on itself. The slab was cut from the crystal at rev-vdW-DF2's lattice (a = 5.156, b = 3.364, c = 5.600 Å), and is 8.2 Å thick, with its lowest 57% of atoms held and Ni and Si outermost. In rev-vdW-DF2 it had the lowest surface energy, by only 1 to 3%, of 39 endings of 9 low-index faces that aren't polar, each in its smallest cell, at chemical potentials midway between those of the film's equilibria with its two neighbouring solids. In rev-vdW-DF2's tests of this slab with Cl, CO and an adatom, a finer k-mesh than the energies' moved an energy of adsorption by up to 0.01 eV (0.8%), a wider cell (where the site was the same) by 0.009 eV (0.7%), and more held layers by 0.03 eV (2.3%), where the percentages are of those energies' mean size.", "method": "Plane-wave PAW DFT. rev-vdW-DF2 made the structures and vibrations, from starts that learned potentials proposed, and r²SCAN+rVV10, optB88-vdW and RPBE are single points on those structures. optB88-vdW is close kin to rev-vdW-DF2, so their agreement shows little, and RPBE has no dispersion, so it binds large fragments too weakly. A star marks what is adsorbed. Each fragment is alone in its cell on a clean face, where a film that grows is crowded and rough. Energies are electronic, with no zero-point energy unless they say so. The slab is Ni56Si64, with its lowest 68 atoms held, in a cell of 1.54 nm² by 27.5 Å, with a dipole correction. Its k-mesh is 2×2 shifted for structures and 3×3 shifted for energies, which are extrapolated from a Gaussian smearing of 0.2 eV. Each energy had a search for lower electronic states. rev-vdW-DF2's also tested for a magnet, and the other methods have spin only where it found one. Free molecules and solids were relaxed in rev-vdW-DF2 too, in cells and meshes of their own, and each method has one cutoff for them and the slab. Atoms count as bonded within 1.22 times the sum of their covalent radii plus 0.1 Å, and hollows of different stacking aren't told apart. Wavenumbers are with the slab held still, so by the reduced mass the stretch of a bond to one of its atoms is too low, by up to about half where that atom is much the lighter.", "search": "The learned potential PET-MAD relaxed 112 starts, which were made by bringing the free molecule down onto the face, so a form that lies behind a barrier isn't among them. It then tried 96 changes to the lowest. Another learned potential relaxed 144 more starts. DFT relaxed 4 of the proposed structures.", "known_errors": ["Against 9 binding energies of H, O and small molecules on Ru, Rh and Ir, derived from measurements, the mean absolute error was 0.33 eV (29% of the mean size) in rev-vdW-DF2, 0.49 (43%) in r²SCAN+rVV10, 0.33 (29%) in optB88-vdW and 0.29 (25%) in RPBE. In rev-vdW-DF2, all of them were too strong. RPBE's error is mostly that of NH₃ and two alkanes, which it binds too weakly or not at all. In rev-vdW-DF2, 7 differences between them of over 0.2 eV (0.61 on average) were 25% off, and 100% had the right sign. So rev-vdW-DF2 missed our pass mark (0.2 eV and 25%, with differences under 50% off and 85% right in sign). Trends between faces are barely tested. No measured case had a halogen, a precursor or a large ligand, or was on Mo or a compound.", "A random 75 early fragments were searched again, about three times as hard and from another seed. In rev-vdW-DF2 that found a state over 0.1 eV lower (3% of a mean formation energy) in 6 of them, by at most 0.8 eV. The larger ones among them had had about 50 to 65 starts on PET-MAD, where later ones have 112."], "adsorption_energy_eV": {"reaction": "cyclo[C(CH2CH3)(SiCl3)CHCHCHCH](g) → cyclo[C(CH2CH3)(SiCl3)CHCHCHCH]*", "rev-vdW-DF2": -1.78, "r²SCAN+rVV10": -2.09, "optB88-vdW": -1.75, "RPBE": -0.06, "range": "2.03 eV, 143% of their mean size (0.34 eV without RPBE)", "signs": "agree"}, "formation_energy_eV": {"reaction": "7 CH4(g) + SiH4(g) + 3 HCl(g) → cyclo[C(CH2CH3)(SiCl3)CHCHCHCH]* + 13 H2(g)", "rev-vdW-DF2": 2.87, "r²SCAN+rVV10": 3.38, "optB88-vdW": 2.76, "RPBE": 6.14, "range": "3.38 eV, 89% of their mean size (0.62 eV without RPBE)", "signs": "agree"}, "desorption": {"about": "Whole, by detailed balance with an ideal gas, assuming that every collision sticks with no barrier, on 15 sites a nm². It may react sooner. The adsorbate's atoms vibrate harmonically on a rigid slab, with imaginary modes and those under 50 cm⁻¹ raised to that, which understates the entropy of what is loosely bound.", "°C": [200, 300, 400], "rev-vdW-DF2_zero_point_change_on_adsorbing_eV": -0.0, "free_energy_of_adsorption_at_10_Pa_eV": {"rev-vdW-DF2": [-0.21, 0.12, 0.45], "r²SCAN+rVV10": [-0.51, -0.18, 0.15], "optB88-vdW": [-0.18, 0.15, 0.48]}, "log10_rate_constant_per_s": {"rev-vdW-DF2": [1.5, 4.8, 7.0], "r²SCAN+rVV10": [-1.7, 2.1, 4.7], "optB88-vdW": [1.8, 5.0, 7.2], "range": [3.5, 2.9, 2.5]}, "unbound_at_this_structure_or_too_weakly_bound_for_a_rate_in": ["RPBE"]}, "in_rev-vdW-DF2": {"bonded": "C to 1 Si (×3); C to 1 Ni", "bonds_to_the_slab_Å": {"C13–Si(s)": [1.98], "C15–Si(s)": [1.9], "C17–Ni(s)": [2.11], "C19–Si(s)": [1.94]}, "own_bonds_Å": {"C1–C5": 1.53, "C5–C8": 1.54, "C8–Si9": 1.93, "Si9–Cl10": 2.06, "Si9–Cl11": 2.06, "Si9–Cl12": 2.06, "C8–C13": 1.56, "C13–C15": 1.54, "C15–C17": 1.54, "C8–C19": 1.54, "C17–C19": 1.52}, "bader_charge_e": -1.88, "bader_charges_e": {"C1": 0.01, "C5": 0.03, "C8": -0.61, "Si9": 2.73, "Cl10": -0.73, "Cl11": -0.73, "Cl12": -0.73, "C13": -0.56, "C15": -0.63, "C17": -0.2, "C19": -0.59}, "work_function_eV": {"clean": 4.92, "with_it": 4.99}, "d_band_centre_of_the_bonded_atoms_when_clean_eV": -2.01, "largest_move_of_a_slab_atom_Å": 0.38, "wavenumbers_cm-1": "23 33 40 80 103 115 119 138 155 176 195 211 225 251 262 330 391 418 441 514 543 561 569 599 633 699 715 771 785 847 869 914 935 962 975 1003 1018 1060 1073 1103 1108 1166 1173 1201 1232 1263 1306 1368 1402 1439 1449 2895 2938 2945 2959 2979 2987 2998 3006 3015", "poses_and_their_eV_above_it_on_the_structures_mesh": [["C to 1 Si (×3); C to 1 Ni", 0.0], ["C to 1 Si (×2)", 0.12], ["C to 1 Si (×3); C to 1 Ni and 1 Si", 0.22]], "structure_Å": "C1 0.00 0.00 3.18; H2 0.62 -0.84 2.84; H3 0.54 0.93 2.95; H4 -0.08 -0.07 4.27; C5 -1.36 0.02 2.48; H6 -1.96 0.87 2.84; H7 -1.19 0.21 1.41; C8 -2.20 -1.27 2.55; Si9 -2.57 -1.65 4.40; Cl10 -1.01 -2.65 5.28; Cl11 -4.25 -2.80 4.76; Cl12 -2.90 0.11 5.42; C13 -3.54 -1.21 1.76; H14 -4.32 -0.63 2.28; C15 -3.94 -2.67 1.52; H16 -4.76 -3.04 2.15; C17 -2.64 -3.50 1.62; H18 -2.70 -4.38 2.27; C19 -1.53 -2.50 1.89; H20 -0.69 -2.93 2.46; Si(s) -3.53 -0.43 -0.06; Si(s) -4.15 -3.25 -0.28; Ni(s) -2.20 -4.42 -0.23; Si(s) -0.96 -2.34 0.05"}, "run_times": ["a search for a fragment's poses with the learned potential PET-MAD (140 atoms): 1,430 s on 16 vCPUs (AMD EPYC).", "relaxations with a learned potential, and not DFT (140 atoms): 32 s on one shared H100.", "rev-vdW-DF2 relaxation of a slab, 5 runs (120 to 140 atoms): 55 to 655 s each on 16 vCPUs (AMD EPYC).", "rev-vdW-DF2 single point on a slab, with a search for lower electronic states, 2 runs (120 atoms): 36 to 471 s each on 16 vCPUs (AMD EPYC).", "r²SCAN+rVV10 single point on a slab, with a search for lower electronic states, 2 runs (120 to 140 atoms): 214 to 278 s each on 16 vCPUs (AMD EPYC).", "optB88-vdW single point on a slab, with a search for lower electronic states, 2 runs (120 to 140 atoms): 69 to 151 s each on 16 vCPUs (AMD EPYC).", "RPBE single point on a slab, with a search for lower electronic states, 2 runs (120 to 140 atoms): 54 to 149 s each on 16 vCPUs (AMD EPYC).", "a run of the DFT code that needed more memory (140 atoms): 1,071 s on 16 vCPUs (AMD EPYC).", "rev-vdW-DF2 single point on a slab, with a search for lower electronic states (140 atoms): 394 s on 32 vCPUs (AMD EPYC).", "rev-vdW-DF2 force constants of an adsorbate by finite differences in the DFT code, 4 runs (140 atoms): 1,218 to 1,518 s each on 16 vCPUs (AMD EPYC)."]}